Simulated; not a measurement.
{"formula": "KCuF3", "space_group": "P4/mbm", "property": "magnetic ground state among collinear orders", "method": {"name": "r²SCAN+U (U = 3 eV on Cu)", "program": "dft", "known_error": "It can choose the wrong order, or give one to a crystal that really has none, and on three antiferromagnets of divalent Cu in our tests, r²SCAN with a U made the strongest coupling 1.3 to 1.9 times the measured one. Its competing phases and elements may have used one too. Put on one zero, their energies agreed within 0.13 meV per atom in nine of ten, but about one magnetic run in fifty ended in another state."}, "notes": ["The moments are spins alone, and a site's is that within a sphere whose radius is about 0.4 of its atom's shortest bond.", "A label such as F2 counts that element's sites, in the structure's order.", "In our tests on five chlorides and bromides, the gap in r²SCAN with a U was up to 1.5 eV too narrow. We have tested no fluoride, whose gap may be several eV too narrow."], "caution": "Some of these results are doubtful; see the notes after them.", "structure": {"cell": {"a": 5.823, "c": 3.928}, "sites": [["K", "2a", 0, 0, 0], ["Cu", "2c", 0, 0.5, 0.5], ["F", "2d", 0, 0.5, 0], ["F", "4h", 0.2288, 0.7288, 0.5]], "relaxed_in": "r²SCAN+U (U = 3 eV on Cu)", "starting_structure": "a calculated one from the Materials Project"}, "values": {"magnetic_order": "antiferromagnetic", "kind_of_order_is_decided_in_this_method": true, "net_moment_μB_per_formula_unit": 0.0, "site_moments_μB": {"Cu": [0.79, -0.79], "F2": [0.05, -0.05]}, "list_of_orders": [{"order": "the ground state's order (spins opposed in all of the Cu–Cu pairs at 3.96 Å, none at 4.10 Å and none at 5.80 Å)", "energy_meV_per_magnetic_atom": -27}, {"order": "spins opposed in all of the Cu–Cu pairs at 3.96 Å, half at 4.10 Å and half at 5.80 Å", "energy_meV_per_magnetic_atom": -25}, {"order": "spins opposed in all of the Cu–Cu pairs at 3.96 Å, half at 4.10 Å and all at 5.80 Å", "energy_meV_per_magnetic_atom": -25}, {"order": "spins opposed in all of the Cu–Cu pairs at 3.96 Å, all at 4.10 Å and none at 5.80 Å", "energy_meV_per_magnetic_atom": -23}, {"order": "parallel spins", "energy_meV_per_magnetic_atom": 0}]}, "measured": ["The measured magnetic order is antiferromagnetic, in an A-type pattern, down to 4.4 K, by neutron diffraction, on a sample of two mixed polytypes (Hutchings et al., Physical Review, 1969).", "A real order can be non-collinear, or repeat over a longer distance than any of the few arrangements that are calculated."], "ground_state": {"method": "r²SCAN+U", "program": "dft", "energy_above_hull_meV_per_atom": 0}, "notes_on_the_results": {"notes": ["By their coarse meshes of k-points, the list's energies can be several meV off.", "Spins are opposed in all of the Cu–Cu pairs at 3.93 Å and in none at 4.12 Å. The spins form alternating (001) layers, 3.9 Å apart. The pairs that F bridges at over 140° are Cu–F–Cu at 3.93 Å (180°), all opposed; and Cu–F–Cu at 4.12 Å (180°), all parallel.", "This is the lowest state found from nine collinear starts. The list's distances and energies, per Cu, are from rougher runs with fewer k-points, on the structure relaxed from parallel spins. With the two compared states relaxed and with the full k-points, this state lies 29 meV per Cu below parallel spins. The list leaves out further states, from +0.1 up.", "The electrons with a U may settle in several states, and this is the lowest that a search found in this cell."]}}